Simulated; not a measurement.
{"formula": "AsClF2", "space_group": "Ama2", "property": "relaxed structure and formation energy", "method": {"name": "r²SCAN+rVV10", "program": "dft", "known_error": "On crystals of molecules or chains in our tests, it missed measured formation enthalpies by 0.07 eV per atom and volumes by 3% on average; but in 131 F-rich crystals, r²SCAN+rVV10, mostly without a U, made every volume smaller than the measured one, by 6% on average. Its competing phases and elements may have used any of our builds. Put on one zero, their energies agreed within 0.13 meV per atom in nine of ten, but about one magnetic run in fifty ended in another state."}, "notes": ["The hull is built from a list of measured and predicted phases of these elements, in the same method. Most of those were relaxed by a learned potential and then loosely by DFT, which in a few left the potential's cell as it was.", "The cohesive energy is relative to free atoms, and not to free molecules.", "The formation energy is relative to grey As, Cl₂ molecules and F₂ molecules.", "Our list of phases has no other structure of this formula, so none was compared.", "In a crystal of molecules, the gap in r²SCAN+rVV10 was typically 35 to 45% narrower than by G₀W₀ in our tests."], "caution": "Some of these results are doubtful; see the notes after them.", "values": {"formation_energy_eV_per_atom": -1.799, "energy_above_hull_meV_per_atom": 33, "cohesive_energy_eV_per_atom": 3.34, "band_gap_eV": 4.67, "gap_is_direct": true, "least_direct_gap_eV": 4.67, "density_g_per_cm3": 3.13, "volume_Å3_per_atom": 19.67, "magnetic_order": "none", "dimensions_of_bonding": 0, "is_polar": true, "nearest_neighbours_Å": {"As–F": 1.75, "As–Cl": 2.18}, "neighbours": {"As": "2 F at 1.75 Å (92° apart) and 1 Cl at 2.18 Å [AsF₂Cl trigonal pyramid]", "Cl": "1 As at 2.18 Å", "F": "1 As at 1.75 Å"}, "lowest_mixture_of_other_formulas": [{"formula": "AsF3", "space_group": "Pna2_1", "share_of_atoms": 0.667, "formation_energy_eV_per_atom": -2.296, "structure_is_from": "the Materials Project"}, {"formula": "AsCl3", "space_group": "P2_12_12_1", "share_of_atoms": 0.333, "formation_energy_eV_per_atom": -0.905, "structure_is_from": "the Materials Project"}], "energy_above_that_mixture_meV_per_atom": 33}, "structure": {"cell": {"a": 7.56, "b": 10.17, "c": 4.093}, "sites": [["As", "4b", 0.25, 0.18, 0], ["Cl", "4b", 0.25, -0.03, -0.1097], ["F", "8c", 0.0838, 0.1726, 0.2967]], "relaxed_in": "r²SCAN+rVV10", "before_relaxation": {"source": "a calculated one, made by putting other elements into a structure from the Materials Project or the Crystallography Open Database and relaxing it with the learned potential PET-OMat", "space_group": "Ama2", "cell": {"a": 7.48, "b": 10.598, "c": 5.877}, "sites": [["As", "4b", 0.25, 0.2434, 0], ["Cl", "4b", 0.25, 0.0378, 0.0209], ["F", "8c", 0.0759, 0.2702, 0.2023]]}}, "notes_on_the_results": {"notes": ["DFT reaches this structure both by itself and after a learned potential has taken the relaxation's first steps. No distortion of lower symmetry was looked for, except any that an order of spins or orbitals brings, so the crystal may be unstable against one.", "The crystal's relaxation moved far from the starting structure.", "The strongest bonds, judged by their lengths, form separate AsClF₂ groups, and the shortest contact between those is F–F at 2.88 Å.", "No moments survive from a start with parallel spins.", "The band gap is direct, at the zone-boundary point k = (0, 1, 0). Here k is in the reciprocal axes of the conventional cell."]}, "run_times": {"relaxation_and_ground_state": ["r²SCAN+rVV10 single point, 2 runs (8 atoms, spin-polarised): 11 s (48 k-points) and 15 s (75 k-points) on 4 vCPUs (Intel Xeon).", "r²SCAN+rVV10 relaxation, 4 runs (8 atoms): from 8 s (240 k-points, 2 steps) to 25 s (32 k-points, 14 steps) on 4 vCPUs, summing to 67 s.", "r²SCAN+rVV10 relaxation (8 atoms, 48 k-points, 5 steps): 13 s on 16 vCPUs (Intel Xeon).", "r²SCAN+rVV10 single point with band energies, 2 runs (8 atoms, 72 k-points): 7 s (bands at 4 k-points) and 18 s (bands at 81 k-points) on 4 vCPUs (Intel Xeon 6975P-C).", "Together these used 11 vCPU-minutes."]}}